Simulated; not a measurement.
{"formula": "La7Cu3", "space_group": "P6_3mc", "property": "magnetic moments under pressure", "method": {"name": "r²SCAN, from cells of slightly less and more volume with the shape and atoms relaxed, at 0 K", "program": "dft", "known_error": "In our tests of r²SCAN on three strongly magnetic metals, the net moment's fall with pressure was within 12% of the measured one in two of them, but three times too small in YFe₂, and in 29 crystals whose d ln m/d ln V was 1 or more, another meta-GGA found no magnetic order in half, and typically differed by a factor of two in the rest."}, "notes": ["The remaining notes are on the crystal's structure and ground state.", "r²SCAN can give a metal moments that are too large, or that the real one lacks, and can choose the wrong order."], "values": {"log_moment_slope_with_log_volume": 1.12, "hydrostatic_bulk_modulus_GPa": 35.4}, "structure": {"cell": {"a": 10.355, "c": 6.52}, "sites": [["La", "2b", "1/3", "2/3", 0], ["La", "6c", 0.1265, 0.8735, 0.1645], ["La", "6c", 0.4597, 0.5403, 0.4734], ["Cu", "6c", 0.19, 0.81, 0.7398]], "relaxed_in": "r²SCAN", "starting_structure": "a calculated one from the Alexandria database"}, "ground_state": {"method": "r²SCAN", "program": "dft", "energy_above_hull_meV_per_atom": 14, "magnetic_order": "antiferromagnetic"}, "notes_on_the_results": {"notes": ["With 2% less and more volume (steps of 0.02 in ln V), and the shape and atoms relaxed, in the same magnetic order, the pressure changes by +0.73 and −0.69 GPa, which is a bulk modulus of 35.4 GPa. Each 1% of volume changes a by 0.36% and c by 0.29%.", "The integral of the spin density's size, which is 0.36 μB per atom, changes by −2.55% when squeezed and by +1.91% when stretched, so d ln m/d ln V is 1.12."]}, "run_times": {"this_property": ["r²SCAN relaxation in a fixed cell, 5 runs (20 atoms, 200 k-points, spin-polarised): from 2.3 min (2 steps) to 11 min (4 steps) on 16 vCPUs, summing to 33 min."]}}